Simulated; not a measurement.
{"formula": "Li2V2O3(PO4)2", "space_group": "P2_12_12", "property": "effective masses", "method": {"name": "r²SCAN without spin–orbit coupling or phonons, as the bare bands' conductivity masses, averaged over each edge's carriers at 300 K", "program": "The DFT code and BoltzTraP2 26.3.1", "known_error": "We have no test on bands as narrow as its holes', whose masses depend strongly on the functional, and whose real carriers often hop as small polarons, while in our tests the electrons' masses of 12 semiconductors were 8% off HSE06's."}, "notes": ["A carrier's mass is the harmonic mean over directions.", "The distance to the next band is the least at one k-point, among the states within 0.1 eV of the edge.", "Values are capped at 50 mₑ. A heavier mass is only rough, and the interpolation's noise can make it far too light.", "Coordinates of k are in the reciprocal axes of the conventional cell.", "The remaining notes are on the crystal's structure and ground state.", "In our tests on thirteen oxides of pentavalent V, the gap in r²SCAN was from 13% narrower than the measured one to 30% wider, and more often wider."], "values": {"electron_mass_mₑ": 2.6, "electron_masses_by_direction_mₑ": {"along a": 1.0, "along b": 6.8, "along c": "over 50"}, "electron_density_of_states_mass_mₑ": 6.6, "effective_density_of_conduction_states_at_300_K_per_cm3": 4.2e+20, "conduction_bottom_at": "Γ", "distance_to_the_next_conduction_band_eV": 0.0, "hole_mass_mₑ": 14, "hole_masses_by_direction_mₑ": {"along b": 8.1, "along a": 15, "along c": 32}, "hole_density_of_states_mass_mₑ": 16, "effective_density_of_valence_states_at_300_K_per_cm3": 1.5e+21, "valence_top_at": "zone-boundary point k = (0, 0, 0.5)", "distance_to_the_next_valence_band_eV": 0.0}, "structure": {"cell": {"a": 7.829, "b": 10.594, "c": 5.285}, "sites": [["Li", "4c", 0.1092, 0.1229, 0.0501], ["V", "4c", 0.1979, 0.9524, 0.478], ["P", "4c", 0.0527, 0.6862, 0.6751], ["O", "2a", 0, 0, 0.3064], ["O", "4c", 0.0079, 0.2627, 0.9202], ["O", "4c", 0.0849, 0.3875, 0.5244], ["O", "4c", 0.1115, 0.791, 0.4876], ["O", "4c", 0.179, 0.0052, 0.7563], ["O", "4c", 0.2077, 0.5959, 0.71]], "relaxed_in": "r²SCAN", "starting_structure": "a calculated one from the Alexandria database"}, "ground_state": {"method": "r²SCAN", "program": "dft", "energy_above_hull_meV_per_atom": 40, "magnetic_order": "none"}, "notes_on_the_results": {"notes": ["Electrons, whose edge lies at Γ: 1.00 mₑ along a, 6.83 along b and 330 along c, with a harmonic mean of 2.60. Their density-of-states mass, with all bands and valleys, is 6.56 mₑ. At the edge's own wavevector, the next band lies 0.17 eV higher. Among the states within 0.1 eV of the edge, that vertical distance falls to zero."]}, "run_times": {"this_property": ["r²SCAN single point with band energies, 5 runs (34 atoms, 24 k-points): from 26 s (bands at 30 k-points) to 2.1 min (bands at 320 k-points) on 16 vCPUs (Intel Xeon), summing to 7.4 min.", "r²SCAN single point with band energies (34 atoms, 24 k-points, bands at 1 k-point): 30 s on 4 vCPUs (Intel Xeon).", "BoltzTraP2, band interpolation and Boltzmann transport (34 atoms, 12 bands, 424 irreducible k-points): 6 s on 4 vCPUs (AMD EPYC).", "Together these used 2.0 vCPU-hours."]}}